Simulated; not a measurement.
{"formula": "Sc4Cu3Zn", "space_group": "Pmmm", "property": "optical response and colour of a metal", "method": {"name": "r²SCAN", "program": "dft", "known_error": "In our tests on 21 metals, its reflectance near 633 nm missed the measured one by 4 percentage points in the median, but by 19 to 28 in copper, TiN and AuAl₂, and in an earlier test by 38 in VN."}, "notes": ["The spectrum is that of independent particles, without local fields or spin–orbit coupling. The free electrons' damping isn't calculated, but taken as 0.1 eV. The transitions between bands are smeared by 0.1 eV, and their lifetimes, which would smooth peaks and dips, are left out.", "A reflectance is a flat surface's at normal incidence, and the colour is that of its mirror reflection in daylight. They and ε are means over polarisations. The film is free-standing and has that mean ε, and the sunlight is AM1.5G. The sphere is far smaller than the wavelength, and a value for a range is a mean over photon energy. The dip is the lowest clear local minimum from 390 to 750 nm, and its place is only rough.", "r²SCAN puts the filled d bands of Cu too high, so any transitions from them begin too low, in a true metal by some tenths of an eV.", "The lowest plasmon is taken as the first energy at which ε₁ rises through zero with an ε₂ under 2, or under 5 if that zero is sharp. The strongest peak of energy loss can lie far higher. Over 8 eV ε₁ often grazes zero, so the plasmon can be many eV wide, and another zero could have counted. Its energy hasn't been tested against measurement."], "structure": {"cell": {"a": 3.261, "b": 4.614, "c": 9.216}, "sites": [["Sc", "1a", 0, 0, 0], ["Sc", "1c", 0, 0, 0.5], ["Sc", "2r", 0, 0.5, 0.2443], ["Cu", "1f", 0.5, 0.5, 0], ["Cu", "2s", 0.5, 0, 0.2526], ["Zn", "1h", 0.5, 0.5, 0.5]], "relaxed_in": "r²SCAN", "starting_structure": "a calculated one from the Alexandria database"}, "values": {"unscreened_plasma_energy_of_free_electrons_eV": 4.84, "least_unscreened_plasma_energy_over_polarisations_eV": 4.69, "polarisation_of_plasmon_and_onset": "none, as they are those of the mean ε", "lowest_plasmon_eV": 13.07, "interband_onset_eV": null, "reflectance_percent": {"450 nm": 36, "550 nm": 38, "633 nm": 43, "650 nm": 45}, "permittivity_at_633_nm": {"ε1": -1.3, "ε2": 8.7}, "dip_in_reflectance": {"wavelength_nm": 480, "reflectance_percent": 34}, "interband_ε2": {"0.5 eV": 62, "0.75 eV": 27, "1 eV": 11, "1.25 eV": 9.3, "1.5 eV": 8.7, "2 eV": 8.3, "3 eV": 9.2, "5 eV": 9.4}, "plasmonic_quality_−ε1/ε2_at_633_nm": 0.15, "colour_CIELAB": {"L*": 68, "a*": 5, "b*": 4, "C*": 6}, "sunlight_absorbed_by_an_opaque_piece_percent": 43, "daylight_through_a_10_nm_film_percent": 46, "width_of_hyperbolic_range_eV": 0.0, "absorption_of_a_small_sphere_in_water_um2_per_um3": {"400 to 700 nm": 23, "700 to 1350 nm": 10}, "mean_interband_ε2_from_800_to_2500_nm": 20}, "ground_state": {"method": "r²SCAN", "program": "dft", "energy_above_hull_meV_per_atom": 5, "magnetic_order": "none"}, "notes_on_the_results": {"notes": ["The free electrons' plasma energy is 4.84 eV (5.0 along a, 4.8 along b and 4.7 along c). The mean ε₁ first rises through zero at 2.19 eV, but with an ε₂ of 8.3 that is too damped to count as a plasmon. The lowest zero that is sharp, or has little loss, is the plasmon at 13.07 eV.", "Up to 8 eV, the mean ε₂ of the transitions between bands has local peaks of 9.8 at 3.8 eV and 10 at 5.3 eV. It is already over 1 at 0.3 eV, the lowest energy that is looked at, so no onset is given. A clear window, in which it stays under 1 just above the plasmon, is looked for only where the plasmon lies under 5 eV.", "The absorption of a small sphere of it in water has no strong, clear peak between 0.5 and 5 eV. The sphere's plasmon needs ε₁ near −3.5 and a small ε₂.", "From 5.26 eV to 5.38 eV, ε₁ is negative for one polarisation and positive for another, and that is the widest of several such stretches. But to count as hyperbolic it has to be larger in size than ε₂ in both, and no such range is 0.05 eV wide. Within that stretch it comes nearest at 5.33 eV, where ε is 0.86 + 10i along a, −0.84 + 10i along b and −0.65 + 10i along c."]}, "run_times": {"this_property": ["r²SCAN single point with independent-particle optics (8 atoms, 420 k-points, 210-point k-mesh for the optics, 121 bands, k·p interpolation between the k-points): 95 s on 4 vCPUs (AMD EPYC)."]}}